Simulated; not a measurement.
{"formula": "Sc4CuAu2Zn", "space_group": "R-3m", "property": "orbital make-up of the electronic states", "method": {"name": "r²SCAN, with Löwdin's projections of the states", "program": "our DFT code", "known_error": "In our tests on 61 crystals, our DFT code and VASP agreed within 0.05 eV on a centre and 1 point on a share nine times in ten, but another choice of orbitals often changes a share by 10 to 60% of itself, and typically moves a centre by 0.1 eV, or by 0.3 for an early metal's d and 0.7 for a metal's p."}, "notes": ["Our DFT code projects the states on free atoms' orbitals, made orthogonal by Löwdin's method, and our own script averages over energy, so counts and shares are approximate.", "A shell's centre is the mean energy of the middle 80% of its filled states, over all its element's atoms, and its marks are the means around their 10% and 90% points. Its count includes its share of the bonds, so a formally empty shell has one too.", "In our tests against measurement (in arXiv:1505.05245 and arXiv:2007.11150), r²SCAN put the d states of Zn and Cd 1.6 to 3.2 eV too high.", "Energies are from the Fermi level, and states are counted down to −12 eV, or −17 for Sc 3d and Zn 3d. A shell may have gaps between its marks, so its centre is a mean and needn't be a level. Weight in a distant band can pull a mark far out, and the centre too.", "Densities of states are of both spins, and are converged to about 5%, except beside narrow peaks and in dips. Those at the Fermi level are averaged over about 0.1 eV, so beside a steep edge they take in its tail.", "The rest of the states lies in shells that aren't named, such as most elements' outer s, or in no orbital, as between the atoms. Most metals' empty p shells aren't projected on, so their neighbours' counts and shares take in part of that weight.", "The d shell of Sc is wide enough to take in part of the neighbours' states, so its weight in the filled states and at the Fermi level can be too high.", "These states are calculated without spin–orbit coupling, which would split Au 5d."], "values": {"filled_shells": {"Sc 3d": {"electrons_per_atom": 2.0, "centre_eV": -2.13, "lower_mark_eV": -5.5, "upper_mark_eV": -0.3}, "Cu 3d": {"electrons_per_atom": 9.7, "centre_eV": -3.18, "lower_mark_eV": -3.6, "upper_mark_eV": -2.8}, "Au 5d": {"electrons_per_atom": 9.5, "centre_eV": -5.37, "lower_mark_eV": -5.7, "upper_mark_eV": -4.6}, "Zn 3d": {"electrons_per_atom": 9.9, "centre_eV": -7.42, "lower_mark_eV": -7.5, "upper_mark_eV": -7.3}}, "states_at_the_fermi_level_per_eV_per_atom": 0.6, "mean_states_per_eV_per_atom_in_ranges_from_the_fermi_level": {"−1.5 to 0 eV": 0.6, "−0.3 to 0 eV": 0.57, "0 to 0.3 eV": 0.67, "0 to 1.5 eV": 1.05}, "shares_at_the_fermi_level_percent": {"Sc 3d": 63, "Au 5d": 4, "Cu 3d": 2, "the rest": 31}, "states_at_the_fermi_level_per_eV_per_atom_of_its_element": {"Sc 3d": 0.76, "Cu 3d": 0.088, "Au 5d": 0.094, "Zn 3d": 0.011}}, "structure": {"cell": {"a": 4.722, "c": 23.098}, "sites": [["Sc", "6c", 0, 0, 0.1227], ["Sc", "6c", 0, 0, 0.373], ["Cu", "3a", 0, 0, 0], ["Au", "6c", 0, 0, 0.2478], ["Zn", "3b", 0, 0, 0.5]], "relaxed_in": "r²SCAN", "starting_structure": "a calculated one from the Alexandria database"}, "ground_state": {"method": "r²SCAN", "program": "our DFT code", "energy_above_hull_meV_per_atom": 10, "magnetic_order": "none"}, "notes_on_the_results": {"notes": ["Within 1.5 eV of the Fermi level the density of states, per eV and atom and averaged over about 0.1 eV, is highest (2.01) at +0.60 eV. It stays above half of that from +0.43 to +0.78 eV. Within 1.5 eV of the Fermi level it is lowest (0.34) at +0.90 eV."]}, "run_times": {"this_property": ["Our DFT code, r²SCAN single point with density of states (8 atoms, 9×9×9 k-mesh, 16×16×16 k-mesh for the density of states): 26 s on 16 vCPUs (AMD EPYC)."]}}